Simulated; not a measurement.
{"formula": "ScVAu4", "space_group": "P4/mmm", "property": "magnetic ground state among collinear orders", "method": {"name": "r²SCAN", "program": "dft", "known_error": "On metals of V to Ni other than oxides and halides in our tests, it told rightly whether a magnet has a net moment or is an antiferromagnet in 82 of 96, made strong magnets' net moments 14% too large on average, and gave moments to 13 of 22 that have no magnetic order. Its competing phases and elements may have used any of our builds. Put on one zero, their energies agreed within 0.13 meV per atom in nine of ten, but about one magnetic run in fifty ended in another state."}, "notes": ["The moments are spins alone, and a site's is that within a sphere whose radius is about 0.4 of its atom's shortest bond.", "The values with spin–orbit coupling rest on a further run, with no atom moved and the spins started along c. All the others leave it out.", "Plain r²SCAN's moments in the antiferromagnetic metals that we tested were about right where the measured ones are large, but 1 to 2 μB too high where those are about 2 μB or less. Plain r²SCAN also gives moments, small or large, to many metals that have no magnetic order."], "caution": "Some of these results are doubtful; see the notes after them.", "values": {"magnetic_order": "antiferromagnetic", "kind_of_order_is_decided_in_this_method": true, "net_moment_μB_per_formula_unit": 0.0, "site_moments_μB": {"V": [2.25, -2.25]}, "with_spin_orbit": {"sizes_of_spin_moments_μB": {"V": 2.22}}, "without_it_on_the_same_k_points": {"sizes_of_spin_moments_μB": {"V": 2.25}}, "list_of_orders": [{"order": "the ground state's order (spins opposed in half of the V–V pairs at 3.48 Å, all at 4.93 Å and all at 8.64 Å)", "energy_meV_per_magnetic_atom": -123}, {"order": "spins opposed in half of the V–V pairs at 3.48 Å, all at 4.93 Å and none at 8.64 Å", "energy_meV_per_magnetic_atom": -102}, {"order": "spins opposed in half of the V–V pairs at 3.48 Å, half at 4.93 Å and all at 8.64 Å", "energy_meV_per_magnetic_atom": -74}, {"order": "spins opposed in none of the V–V pairs at 3.48 Å, none at 4.93 Å and all at 8.64 Å", "energy_meV_per_magnetic_atom": -16.3}, {"order": "parallel spins", "energy_meV_per_magnetic_atom": 0}, {"order": "spins opposed in all of the V–V pairs at 3.48 Å, none at 4.93 Å and all at 8.64 Å", "energy_meV_per_magnetic_atom": 32}]}, "structure": {"cell": {"a": 3.486, "c": 8.632}, "sites": [["Sc", "1a", 0, 0, 0], ["V", "1d", 0.5, 0.5, 0.5], ["Au", "2g", 0, 0, 0.3404], ["Au", "2h", 0.5, 0.5, 0.1685]], "relaxed_in": "r²SCAN", "starting_structure": "a calculated one from the Open Quantum Materials Database"}, "ground_state": {"method": "r²SCAN", "program": "dft", "energy_above_hull_meV_per_atom": 2}, "notes_on_the_results": {"notes": ["By their coarse meshes of k-points, the list's energies can be several meV off.", "Spins are opposed in half of the V–V pairs at 3.49 Å and in all at 4.93 Å. The spins form alternating (101) layers, 3.2 Å apart.", "This is the lowest state found from eight collinear starts. The list's distances and energies, per V, are from rougher runs with fewer k-points, on the structure relaxed from parallel spins. With the two compared states relaxed and with the full k-points, this state lies 128 meV per V below parallel spins. The list leaves out further states, from +48 up.", "In its magnetic order, a distortion strains the crystal by up to 1.7%, which is averaged out in the structure that is given."]}}